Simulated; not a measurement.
{"formula": "Cs3TiCl7", "space_group": "P4/mbm", "property": "Bader charges", "method": {"name": "r²SCAN+rVV10, with Bader's analysis of the density", "program": "our DFT code", "known_error": "In our tests on over 100 crystals, our DFT code's and VASP's mean charges of an element differed by 0.01 e in the median, and by about 0.3 e at most, in perchlorates, where our DFT code's match a calculation with all the electrons."}, "notes": ["Sites are numbered by element in the order of the structure's list, and are given only where an element's atoms differ by 0.05 e or more.", "A Bader charge is not an oxidation state: in a salt it's usually smaller, and in an alloy it also counts how the atoms share the space.", "Our own script averages the atoms' charges, and gives any maximum of the density on a bond between two like atoms of a non-metal or metalloid to those atoms.", "The remaining notes are on the crystal's structure and ground state.", "The gap of a halide in r²SCAN+rVV10 is typically 25 to 35% too narrow, by our tests."], "structure": {"cell": {"a": 9.866, "c": 7.158}, "sites": [["Cs", "2a", 0, 0, 0], ["Cs", "4h", 0.178, 0.678, 0.5], ["Ti", "2d", 0, 0.5, 0], ["Cl", "2b", 0, 0, 0.5], ["Cl", "4g", 0.1675, 0.6675, 0], ["Cl", "8k", 0.3817, 0.8817, 0.2326]], "relaxed_in": "r²SCAN+rVV10", "starting_structure": "a calculated one from the Alexandria database"}, "values": {"mean_charges_e": {"Cs": 0.88, "Ti": 2.12, "Cl": -0.68}, "charges_of_unlike_sites_e": {"Cl1": -0.86, "Cl2": -0.65, "Cl3": -0.65}, "mean_basin_volumes_Å3": {"Cs": 38.2, "Ti": 8.1, "Cl": 32.3}}, "ground_state": {"method": "r²SCAN+rVV10", "program": "our DFT code", "energy_above_hull_meV_per_atom": 32, "magnetic_order": "none"}, "run_times": {"this_property": ["Our DFT code, r²SCAN+rVV10 single point with Bader charges (22 atoms, 54 k-points): 29 s on 4 vCPUs (AMD EPYC)."]}}